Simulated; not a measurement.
{"formula": "BaPt2S3", "space_group": "P4_12_12", "property": "elastic stiffness", "method": {"name": "r²SCAN, from the stresses under strains of about 1% with the atoms relaxed, at 0 K", "program": "dft", "known_error": "In our tests of r²SCAN on semiconductors and insulators without moments, the bulk modulus was typically 6% from the measured one (167 crystals), and the shear modulus 4%, mostly too high (57)."}, "notes": ["The constants are the independent ones, in Voigt's notation, with x along a and y in the plane of a and b.", "The first three moduli are a polycrystal's, as Hill's means of Reuss's and Voigt's bounds, and they give the sound speeds and the Debye temperature. The hydrostatic bulk modulus is a single crystal's, in the limit of zero pressure. The minimum conductivity is Cahill's estimate of what vibrations alone would carry in the same solid fully disordered, at high temperature, and isn't the crystal's.", "An elastically stable crystal can still have unstable vibrations.", "The values leave out spin–orbit coupling.", "The remaining notes are on the crystal's structure and ground state.", "The gap in r²SCAN is typically 20 to 30% too narrow, by our tests."], "caution": "Some of these results are doubtful; see the notes after them.", "values": {"bulk_modulus_GPa": 70.9, "shear_modulus_GPa": 13.0, "young_modulus_GPa": 36.7, "poisson_ratio": 0.41, "elastically_stable": true, "elastic_constants_GPa": {"C11": 78.7, "C12": 68.5, "C13": 55.1, "C33": 131, "C44": 17.2, "C66": 7.2}, "density_g_per_cm3": 7.2, "hydrostatic_bulk_modulus_GPa": 70.0, "bulk_modulus_bounds_GPa": [70.0, 71.8], "shear_modulus_bounds_GPa": [10.3, 15.7], "universal_anisotropy_index": 2.6, "bulk_over_shear_modulus": 5.46, "young_moduli_along_x_y_z_GPa": [18.5, 18.5, 90.1], "linear_compressibilities_along_x_y_z_per_TPa": [5.75, 5.75, 2.79], "longitudinal_sound_speed_km_per_s": 3.5, "transverse_sound_speed_km_per_s": 1.34, "mean_sound_speed_km_per_s": 1.52, "debye_temperature_K": 157, "minimum_lattice_thermal_conductivity_W_per_m_K": 0.41}, "structure": {"cell": {"a": 6.815, "c": 12.387}, "sites": [["Ba", "4a", 0.1768, 0.1768, 0], ["Pt", "8b", 0.0062, 0.25, 0.3749], ["S", "4a", 0.7444, 0.7444, 0], ["S", "8b", 0.165, 0.256, 0.7461]], "relaxed_in": "r²SCAN", "starting_structure": "a measured one from the Crystallography Open Database"}, "ground_state": {"method": "r²SCAN", "program": "dft", "energy_above_hull_meV_per_atom": 0, "magnetic_order": "none"}, "notes_on_the_results": {"notes": ["The crystal is so anisotropic that its polycrystal's shear modulus, and what follows from that, is only a rough guide."]}, "run_times": {"this_property": ["r²SCAN relaxation in a fixed cell for the elastic constants, 5 runs (24 atoms, 36 k-points): from 17 s (3 steps) to 46 s (5 steps) on 16 vCPUs (AMD EPYC), summing to 2.9 min."]}}